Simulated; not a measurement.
{"formula": "Ca5Ag12Zn2", "space_group": "C2/m", "property": "Bader charges", "method": {"name": "r²SCAN, with Bader's analysis of the density", "program": "our DFT code", "known_error": "In our tests on over 100 crystals, our DFT code's and VASP's mean charges of an element differed by 0.01 e in the median, and by about 0.3 e at most, in perchlorates, where our DFT code's match a calculation with all the electrons."}, "notes": ["Sites are numbered by element in the order of the structure's list, and are given only where an element's atoms differ by 0.05 e or more.", "A Bader charge is not an oxidation state: in a salt it's usually smaller, and in an alloy it also counts how the atoms share the space.", "Our own script averages the atoms' charges, and gives any maximum of the density on a bond between two like atoms of a non-metal or metalloid to those atoms.", "Electrons between the atoms, as in an electride, count as an atom's unless the density has a maximum there."], "structure": {"cell": {"a": 15.512, "b": 7.511, "c": 6.956, "beta": 93.07}, "sites": [["Ca", "2a", 0, 0, 0], ["Ca", "4i", 0.2426, 0, 0.9342], ["Ca", "4i", 0.3047, 0, 0.4575], ["Ag", "4i", 0.0934, 0, 0.5931], ["Ag", "4i", 0.4454, 0, 0.8147], ["Ag", "8j", 0.1015, 0.3025, 0.8466], ["Ag", "8j", 0.1406, 0.1863, 0.2579], ["Zn", "4h", 0, 0.3062, 0.5]], "relaxed_in": "r²SCAN", "starting_structure": "a calculated one from the Alexandria database"}, "values": {"mean_charges_e": {"Ca": 1.37, "Ag": -0.6, "Zn": 0.14}, "charges_of_unlike_sites_e": {"Ag1": -0.48, "Ag2": -0.32, "Ag3": -0.63, "Ag4": -0.75}, "mean_basin_volumes_Å3": {"Ca": 14.7, "Ag": 24.8, "Zn": 16.5}}, "ground_state": {"method": "r²SCAN", "program": "our DFT code", "energy_above_hull_meV_per_atom": 79, "magnetic_order": "none"}, "run_times": {"this_property": ["Our DFT code, r²SCAN single point with Bader charges (19 atoms, 240 k-points): 23 s on 16 vCPUs (AMD EPYC)."]}}